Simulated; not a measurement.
{"formula": "CdAlBiTe", "space_group": "R3m", "property": "quasiparticle band gap", "method": {"name": "G₀W₀ from r²SCAN, without phonons or spin–orbit coupling", "program": "dft", "known_error": "In our tests on nine simple compounds of Tl, Pb or Bi, G₀W₀ from r²SCAN was 0.7 eV too wide on average without spin–orbit coupling."}, "notes": ["Spin–orbit coupling on Bi and Te can narrow the gap by tenths of an eV or more where their p or d states form a band edge, above all a degenerate one.", "The DFT code gives the quasiparticle levels, and our own scripts extrapolate them in plane waves and k-points and interpolate them onto a denser mesh of k-points."], "values": {"band_gap_eV": 0.79, "gap_type": "direct", "valence_top_at": "Γ", "conduction_bottom_at": "Γ", "least_direct_gap_eV": 0.79, "numerical_error_eV": 0.07, "quasiparticle_weight_at_valence_top": 0.74, "quasiparticle_weight_at_conduction_bottom": 0.75, "gap_between_the_same_states_in_r²SCAN_eV": 0.46, "gap_between_the_same_states_with_bare_exchange_eV": 4.6, "band_gap_with_spin_orbit_eV": null}, "structure": {"cell": {"a": 4.523, "c": 22.387}, "sites": [["Cd", "3a", 0, 0, 0], ["Al", "3a", 0, 0, 0.4989], ["Bi", "3a", 0, 0, 0.1271], ["Te", "3a", 0, 0, 0.6175]], "relaxed_in": "r²SCAN+rVV10", "starting_structure": "a calculated one, made by putting other elements into a structure from the Materials Project or the Crystallography Open Database and relaxing it with the learned potential PET-OMat"}, "ground_state": {"method": "r²SCAN+rVV10", "program": "dft", "energy_above_hull_meV_per_atom": 12, "band_gap_eV": 0.44, "band_gap_with_spin_orbit_eV": 0.0, "magnetic_order": "none"}, "notes_on_the_results": {"notes": ["G₀W₀ starts from r²SCAN without rVV10, whose gap on this structure is 0.46 eV.", "On 128 k-points, with the screening and the empty bands cut off at 100 eV, G₀W₀'s gap is an unconverged 0.75 eV. Extrapolating the mesh, from 64 and 128 points, changes that by +0.05 eV. Extrapolating the basis, by runs with harder PAW files and cutoffs of up to 400 eV on a coarser mesh, and by a remainder that is fitted to higher cutoffs in small cells, changes it by −0.01 eV. The numerical error is about ±0.07 eV, mostly from the basis.", "The gap with spin–orbit coupling isn't given as a value. The coupling leaves r²SCAN with little or no gap. Adding its shifts all the same would leave 0.33 eV, which may be far out."]}, "run_times": {"this_property": ["G₀W₀@r²SCAN quasiparticle energies with their ground state, 4 runs (4 atoms): from 8 s (4 k-points, 327 bands, 100 eV screening cutoff) to 36 s (4 k-points, 1,293 bands, 260 eV screening cutoff) on 4 vCPUs, summing to 90 s.", "G₀W₀@r²SCAN quasiparticle energies with their ground state, 2 runs (4 atoms): 38 s (128 k-points, 327 bands, 100 eV screening cutoff) and 41 s (4 k-points, 2,436 bands, 400 eV screening cutoff) on 16 vCPUs (Intel Xeon).", "r²SCAN+rVV10 single point with band energies, 2 runs (4 atoms, 196 k-points): 8 s (bands at 2 k-points) and 9 s (bands at 12 k-points) on 4 vCPUs (AMD EPYC).", "r²SCAN single point, 2 runs (4 atoms): 6 s (64 k-points) and 9 s (256 k-points) on 4 vCPUs (AMD EPYC).", "r²SCAN single point with band energies, 3 runs (4 atoms, 196 k-points): from 6 s (bands at 3 k-points) to 11 s (bands at 2 k-points) on 4 vCPUs, summing to 28 s.", "r²SCAN+SOC single point with band energies (4 atoms, 108 k-points, with a search for the band edges over many further k-points): 40 s on 4 vCPUs (Intel Xeon Platinum 8259CL).", "Together these used 34 vCPU-minutes."]}}